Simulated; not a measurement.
{"formula": "La2MgAg3Sn4", "space_group": "P-4m2", "property": "electric field gradients and quadrupole couplings", "method": {"name": "r²SCAN", "program": "dft", "known_error": "In our tests on 74 crystals, 83 quadrupole couplings of various elements lay typically 10% from the measured ones, and within 25% four times in five, though small ones can be far off."}, "notes": ["The gradients are for atoms at rest. Vzz is the tensor's principal value of largest size. A coupling is the size of eQVzz/h, for the isotope's tabulated quadrupole moment Q (Stone, IAEA, INDC(NDS)-0833, 2021). A site's number counts its element's sites in the structure's order.", "Spin–orbit coupling is left out, which can move the gradients at and beside Sn. In our tests it moved some heavy elements' by next to nothing, and Bi's in Bi₂Se₃ by over half."], "caution": "Some of these results are doubtful; see the notes after them.", "structure": {"cell": {"a": 4.559, "c": 12.048}, "sites": [["La", "2g", 0, 0.5, 0.2519], ["Mg", "1a", 0, 0, 0], ["Ag", "1b", 0.5, 0.5, 0], ["Ag", "2g", 0, 0.5, 0.6378], ["Sn", "1c", 0.5, 0.5, 0.5], ["Sn", "1d", 0, 0, 0.5], ["Sn", "2g", 0, 0.5, 0.8582]], "relaxed_in": "r²SCAN", "starting_structure": "a calculated one from the Alexandria database"}, "values": {"sites": {"La": {"Vzz_1e21_V_per_m2": 6.09, "asymmetry": 0.15, "Vzz_axis": "along c", "isotope": "139La", "quadrupole_coupling_size_MHz": 30.3, "highest_NQR_line_MHz": 6.48}, "Mg": {"Vzz_1e21_V_per_m2": -0.76, "asymmetry": 0.0, "isotope": "25Mg", "quadrupole_coupling_size_MHz": 3.65, "highest_NQR_line_MHz": 1.1}, "Ag1": {"Vzz_1e21_V_per_m2": -2.6, "asymmetry": 0.0}, "Ag2": {"Vzz_1e21_V_per_m2": -3.39, "asymmetry": 0.03}, "Sn1": {"Vzz_1e21_V_per_m2": -18.0, "asymmetry": 0.0}, "Sn2": {"Vzz_1e21_V_per_m2": -18.1, "asymmetry": 0.0}, "Sn3": {"Vzz_1e21_V_per_m2": -4.69, "asymmetry": 0.17}}}, "ground_state": {"method": "r²SCAN", "program": "dft", "energy_above_hull_meV_per_atom": 21, "magnetic_order": "none"}, "notes_on_the_results": {"notes": ["At Mg, Ag1, Ag2, Sn1, Sn2 and Sn3, a coarser mesh of k-points may change the gradient by up to a quarter, or by 0.04 × 10²¹ V/m² where it is small."]}, "run_times": {"this_property": ["r²SCAN single point with electric field gradients, 2 runs (10 atoms): 20 s (768 k-points) and 39 s (1,620 k-points) on 16 vCPUs (AMD EPYC)."]}}